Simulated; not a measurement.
{"formula": "GaAl3P4", "space_group": "P-43m", "property": "band gap under pressure", "method": {"name": "r²SCAN, from cells of slightly less and more volume with the shape and atoms relaxed, at 0 K", "program": "dft", "known_error": "In our tests of r²SCAN on nine mostly stiff crystals without moments, the gap's dE/d ln V was on average 1.0 eV from the measured one and its dE/dP 7 meV per GPa, though a soft crystal's error per GPa can be many times that."}, "notes": ["The remaining notes are on the crystal's structure and ground state.", "The gap in r²SCAN is typically 20 to 30% too narrow, by our tests."], "structure": {"cell": {"a": 5.474}, "sites": [["Ga", "1a", 0, 0, 0], ["Al", "3c", 0, 0.5, 0.5], ["P", "4e", 0.2502, 0.2502, 0.2502]], "relaxed_in": "r²SCAN", "starting_structure": "an ordered model of a disordered alloy, made by putting other elements into a structure from the Materials Project or the Crystallography Open Database and relaxing it with the learned potential PET-OMat"}, "values": {"gap_slope_with_pressure_meV_per_GPa": -15.6, "gap_slope_with_log_volume_eV": 1.4, "least_direct_gap_slope_with_log_volume_eV": 1.76, "hydrostatic_bulk_modulus_GPa": 89.7}, "ground_state": {"method": "r²SCAN", "program": "dft", "energy_above_hull_meV_per_atom": 3, "band_gap_eV": 1.94, "magnetic_order": "none"}, "notes_on_the_results": {"notes": ["With 2% less and more volume (steps of 0.02 in ln V), and the shape and atoms relaxed, the pressure changes by +1.87 and −1.72 GPa, which is a bulk modulus of 89.7 GPa.", "The r²SCAN gap changes by −30 meV when squeezed and by +26 meV when stretched, so dE/d ln V is 1.40 eV and dE/dP is −15.6 meV per GPa.", "The least direct gap changes by −36 meV when squeezed and by +35 meV when stretched, so its dE/d ln V is 1.76 eV and its dE/dP is −19.6 meV per GPa."]}, "run_times": {"this_property": ["r²SCAN relaxation in a fixed cell, 3 runs (8 atoms, 256 k-points): from 5 s (1 step) to 8 s (2 steps) on 4 vCPUs (AMD EPYC), summing to 21 s.", "r²SCAN single point with band energies, 3 runs (8 atoms, 54 k-points, bands at 19 k-points): 4 to 6 s each on 4 vCPUs (AMD EPYC), summing to 15 s.", "Together these used 2.4 vCPU-minutes."]}}